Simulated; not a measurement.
{"material": "amorphous Ca₀.₉Si₀.₁O₁.₁ on 4H-SiC", "family": "amorphous insulators on GaN and silicon carbide", "design": {"channel": "4H-SiC", "host": "Ca", "guest": "Si", "share": 0.1, "nitrogen": 0}, "what": "one cell of amorphous Ca₀.₉Si₀.₁O₁.₁", "formula": "Ca48O58Si5", "method": "Quenched from the melt with the learned potential PET-MAD, which also gave the vibrations, and relaxed with its cell in r²SCAN (our DFT code). The gap with vibrations is from one snapshot, so its difference from the gap at rest is noisy. A gap is at Γ. It passes over one filled level for every 20 anions, and up to as many empty ones that are spread over fewer than ten atoms. Our DFT code is version 0.2.0, and VASP is version 6.6.1, in our patched build r10. PET-MAD gives forces in two ways, as the gradient of its energy and by a quicker direct prediction, which needn't agree with it. This cell was quenched with the gradient, and the glasses in the method's own check against measurements with the direct forces. The optical permittivity is from r²SCAN in VASP.", "check_against_measurements": {"summary": "Barriers for holes were compared with 18 photoemission values from three groups, mostly of simple oxides on GaN. A change of insulator within one group's values was 0.63 eV off, against 1.03 eV for predicting no change, but among the metal oxides alone it was hardly better than predicting no change. Barriers for electrons failed the same check (1.6 eV off, no better than no change), and oxynitrides, the interface's own dipole and the other properties are unchecked.", "properties": {"barrier for holes": {"bar": "missed, with an error in a change of 0.63 eV, where 0.5 was allowed and predicting no change gives 1.03", "least_change_taken_as_resolved": "0.65 eV"}}, "failed": {"barrier for electrons": "an error in a change of 1.63 eV, against a bar of 0.50 and 1.60 for predicting no change"}}, "known_limit": "Against 12 measured cases on GaN and SiC, ten of this method's conduction edges were within about 0.8 eV, as often high as low. MgO's was about 3 eV too low, and that of an oxide of Al and Ti 1.5 eV too high. So a change in the barrier for electrons between insulators was no better than predicting none.", "caveats": ["By our own rule, a cell is partly crystallised if its cations' strongest Bragg peak is over half a perfect crystal's. Glassy ones have 0.15 to 0.4 of it, and some lie between.", "The hybrid's gaps of these glasses can miss those of real films by about 2 eV either way. Silica's is 9.9 eV against a measured 8.9 (Afanas'ev and Stesmans, 2000), and MgO's barriers on GaN are 2.3 eV for holes and 0.1 for electrons, against a measured 1.2 and 2.8 (Supardan and colleagues, 2019)."], "quench_ps": 13.8, "partly_crystallised": false, "density_g_cm3": 2.834, "optical_permittivity_zz": 3.105, "gap_ev": {"r2scan": 3.421, "hse06": 4.384, "dielectric_dependent_pbe0": 5.736, "dielectric_dependent_pbe0_with_vibrations": 5.612}, "cations": {"Ca": {"anions_around": 5.062, "median_bond_angstrom": 2.329}, "Si": {"anions_around": 4.0, "median_bond_angstrom": 1.639}}, "largest_force_left_ev_angstrom": 0.015, "structure_from_learned_potential": {"lattice_angstrom": [[12.074, 0.0, 0.0], [0.0, 12.074, 0.0], [0.0, 0.0, 12.074]], "sites_fractional": [["Ca", 0.4675, 0.1667, 0.3284], ["O", 0.9078, 0.2459, 0.2362], ["O", 0.585, 0.7776, 0.6787], ["Ca", 0.4204, 0.406, 0.6552], ["Ca", 0.9966, 0.9079, 0.428], ["Ca", 0.2155, 0.0659, 0.4582], ["Ca", 0.2748, 0.85, 0.8574], ["O", 0.4866, 0.8279, 0.1546], ["O", 0.2075, 0.5525, 0.892], ["O", 0.0896, 0.9483, 0.8287], ["Ca", 0.5232, 0.0145, 0.0879], ["O", 0.6859, 0.0457, 0.2054], ["Ca", 0.233, 0.8049, 0.5189], ["O", 0.406, 0.3146, 0.4266], ["Ca", 0.3738, 0.6662, 0.1433], ["O", 0.4096, 0.5375, 0.8014], ["O", 0.9497, 0.0213, 0.9853], ["O", 0.2636, 0.7557, 0.6998], ["Si", 0.4329, 0.0509, 0.8451], ["Ca", 0.5426, 0.1415, 0.5689], ["Ca", 0.7703, 0.6495, 0.056], ["O", 0.8914, 0.0554, 0.452], ["O", 0.8009, 0.1799, 0.7395], ["Si", 0.339, 0.567, 0.9179], ["O", 0.1661, 0.0349, 0.0277], ["O", 0.6211, 0.3516, 0.9281], ["Ca", 0.6497, 0.923, 0.7603], ["Si", 0.0719, 0.9649, 0.9621], ["Ca", 0.856, 0.0861, 0.1392], ["O", 0.5329, 0.3162, 0.1909], ["Ca", 0.9049, 0.5316, 0.836], ["O", 0.4069, 0.7547, 0.4622], ["Si", 0.7481, 0.3436, 0.9797], ["Ca", 0.873, 0.8454, 0.9286], ["Ca", 0.9164, 0.1885, 0.8818], ["Ca", 0.2251, 0.3205, 0.4602], ["Ca", 0.1014, 0.8473, 0.1923], ["Ca", 0.7542, 0.7019, 0.6375], ["Ca", 0.6001, 0.5221, 0.8474], ["O", 0.8368, 0.3638, 0.8795], ["O", 0.7264, 0.4212, 0.3302], ["O", 0.914, 0.5405, 0.3607], ["O", 0.6302, 0.1958, 0.4095], ["Ca", 0.4547, 0.314, 0.0268], ["O", 0.0413, 0.492, 0.1408], ["Ca", 0.6039, 0.5074, 0.1687], ["Ca", 0.1208, 0.3316, 0.1943], ["Ca", 0.3683, 0.3947, 0.2406], ["O", 0.1933, 0.9301, 0.3337], ["O", 0.1141, 0.2042, 0.5656], ["O", 0.7054, 0.6571, 0.2312], ["Ca", 0.8229, 0.7236, 0.363], ["Ca", 0.2355, 0.185, 0.939], ["O", 0.7102, 0.8376, 0.0105], ["Ca", 0.4378, 0.6786, 0.6559], ["O", 0.4139, 0.0292, 0.4615], ["O", 0.2446, 0.4232, 0.6177], ["Ca", 0.7714, 0.3683, 0.675], ["O", 0.4536, 0.557, 0.2796], ["O", 0.3996, 0.0505, 0.2074], ["O", 0.7485, 0.5477, 0.7409], ["O", 0.3053, 0.0514, 0.8053], ["Ca", 0.0927, 0.6315, 0.0246], ["Ca", 0.8859, 0.4301, 0.2027], ["O", 0.1964, 0.6937, 0.1788], ["Ca", 0.7175, 0.0232, 0.3968], ["O", 0.4631, 0.9323, 0.9023], ["Ca", 0.3848, 0.8966, 0.308], ["O", 0.5865, 0.3122, 0.6553], ["Ca", 0.8386, 0.0382, 0.6306], ["Ca", 0.1027, 0.5853, 0.2934], ["O", 0.8596, 0.3912, 0.5092], ["Ca", 0.1964, 0.5791, 0.7057], ["Ca", 0.3292, 0.5639, 0.4331], ["O", 0.6562, 0.834, 0.3927], ["O", 0.2728, 0.2673, 0.1042], ["Ca", 0.571, 0.6572, 0.3924], ["O", 0.6019, 0.6068, 0.0024], ["Ca", 0.973, 0.2137, 0.4155], ["Ca", 0.6705, 0.8434, 0.2012], ["O", 0.8369, 0.8784, 0.7464], ["Ca", 0.6998, 0.248, 0.2412], ["O", 0.112, 0.9437, 0.5773], ["Ca", 0.9934, 0.5855, 0.5336], ["O", 0.9204, 0.6676, 0.9496], ["O", 0.7696, 0.217, 0.0227], ["O", 0.0229, 0.5187, 0.6995], ["O", 0.5216, 0.0705, 0.7467], ["Ca", 0.2302, 0.0984, 0.1921], ["O", 0.3591, 0.6991, 0.9482], ["O", 0.3807, 0.4932, 0.0239], ["Ca", 0.1458, 0.0799, 0.7061], ["O", 0.0933, 0.2176, 0.8278], ["O", 0.4815, 0.5353, 0.5423], ["O", 0.4526, 0.1496, 0.9369], ["O", 0.7594, 0.4383, 0.0738], ["Ca", 0.5368, 0.7734, 0.9779], ["O", 0.6665, 0.0041, 0.5844], ["O", 0.9317, 0.841, 0.267], ["Ca", 0.6305, 0.2081, 0.8088], ["O", 0.9212, 0.7577, 0.5391], ["O", 0.1522, 0.1941, 0.3308], ["Ca", 0.0933, 0.342, 0.6905], ["O", 0.1595, 0.6415, 0.4801], ["Si", 0.8063, 0.4803, 0.4223], ["O", 0.7368, 0.5797, 0.4817], ["Ca", 0.5757, 0.3817, 0.4555], ["O", 0.0757, 0.838, 0.0066], ["Ca", 0.5339, 0.8853, 0.5249], ["Ca", 0.0141, 0.8309, 0.6903], ["O", 0.211, 0.4427, 0.3223]]}, "structure_after_r2scan": {"lattice_angstrom": [[11.797, 0.207, -0.057], [0.207, 12.039, 0.171], [-0.057, 0.171, 12.351]], "sites_fractional": [["Ca", 0.4388, 0.1842, 0.3343], ["O", 0.9226, 0.2474, 0.2219], ["O", 0.5866, 0.7707, 0.6728], ["Ca", 0.4058, 0.3961, 0.6367], ["Ca", 0.9935, 0.8837, 0.4371], ["Ca", 0.2114, 0.0662, 0.4556], ["Ca", 0.292, 0.8496, 0.8381], ["O", 0.4977, 0.8372, 0.1519], ["O", 0.2165, 0.5637, 0.9147], ["O", 0.1024, 0.9351, 0.838], ["Ca", 0.5319, 0.0194, 0.0903], ["O", 0.6938, 0.0444, 0.209], ["Ca", 0.2396, 0.8112, 0.5213], ["O", 0.3993, 0.2861, 0.4867], ["Ca", 0.3759, 0.6956, 0.1355], ["O", 0.4058, 0.5335, 0.8029], ["O", 0.9597, 0.0382, 0.9776], ["O", 0.2642, 0.7414, 0.6949], ["Si", 0.4385, 0.054, 0.8445], ["Ca", 0.5222, 0.1427, 0.5671], ["Ca", 0.8044, 0.6626, 0.0694], ["O", 0.892, 0.0475, 0.4444], ["O", 0.8148, 0.2074, 0.7293], ["Si", 0.3527, 0.5729, 0.9219], ["O", 0.1811, 0.0288, 0.0241], ["O", 0.6111, 0.3492, 0.9287], ["Ca", 0.6482, 0.9243, 0.7446], ["Si", 0.0794, 0.9651, 0.9657], ["Ca", 0.8542, 0.0951, 0.1265], ["O", 0.5011, 0.325, 0.2116], ["Ca", 0.9017, 0.5276, 0.8474], ["O", 0.4123, 0.754, 0.4597], ["Si", 0.7327, 0.3243, 0.9938], ["Ca", 0.8765, 0.8637, 0.9245], ["Ca", 0.9197, 0.2012, 0.8781], ["Ca", 0.2175, 0.3275, 0.4554], ["Ca", 0.1051, 0.8471, 0.201], ["Ca", 0.7576, 0.6835, 0.6391], ["Ca", 0.6005, 0.5226, 0.8581], ["O", 0.8402, 0.3711, 0.9286], ["O", 0.7472, 0.3891, 0.359], ["O", 0.9236, 0.5255, 0.3732], ["O", 0.6127, 0.1888, 0.4067], ["Ca", 0.4516, 0.3027, 0.0371], ["O", 0.0053, 0.5166, 0.1348], ["Ca", 0.591, 0.5168, 0.1529], ["Ca", 0.1027, 0.3385, 0.1917], ["Ca", 0.3399, 0.4368, 0.1972], ["O", 0.1988, 0.9407, 0.3247], ["O", 0.1123, 0.1984, 0.5559], ["O", 0.7146, 0.6357, 0.2358], ["Ca", 0.8224, 0.7, 0.3763], ["Ca", 0.232, 0.1853, 0.9317], ["O", 0.7303, 0.8419, 0.0319], ["Ca", 0.4413, 0.665, 0.6456], ["O", 0.4077, 0.0194, 0.4614], ["O", 0.218, 0.4421, 0.6011], ["Ca", 0.7627, 0.3832, 0.6584], ["O", 0.4438, 0.5759, 0.2667], ["O", 0.4066, 0.0633, 0.2077], ["O", 0.7432, 0.5388, 0.7493], ["O", 0.3101, 0.0493, 0.7978], ["Ca", 0.0874, 0.6466, 0.0232], ["Ca", 0.8624, 0.4346, 0.2099], ["O", 0.1984, 0.6912, 0.1704], ["Ca", 0.7118, 0.0222, 0.3977], ["O", 0.4801, 0.932, 0.894], ["Ca", 0.3919, 0.9078, 0.3107], ["O", 0.5866, 0.3154, 0.6474], ["Ca", 0.8385, 0.0568, 0.6235], ["Ca", 0.0798, 0.6033, 0.2838], ["O", 0.9006, 0.3725, 0.5238], ["Ca", 0.197, 0.5671, 0.7339], ["Ca", 0.3161, 0.579, 0.4161], ["O", 0.6611, 0.8228, 0.3926], ["O", 0.2561, 0.2797, 0.0901], ["Ca", 0.5646, 0.6489, 0.388], ["O", 0.6408, 0.6112, 0.0017], ["Ca", 0.9745, 0.2062, 0.4054], ["Ca", 0.6823, 0.8413, 0.2094], ["O", 0.8408, 0.9048, 0.7463], ["Ca", 0.6821, 0.246, 0.2495], ["O", 0.1069, 0.939, 0.5801], ["Ca", 0.0236, 0.5809, 0.5363], ["O", 0.9231, 0.6831, 0.9274], ["O", 0.7493, 0.1886, 0.9965], ["O", 0.0174, 0.524, 0.7101], ["O", 0.5279, 0.0838, 0.7505], ["Ca", 0.2285, 0.1032, 0.1863], ["O", 0.3827, 0.7036, 0.9421], ["O", 0.4086, 0.5001, 0.0256], ["Ca", 0.1426, 0.0767, 0.7039], ["O", 0.094, 0.2227, 0.8109], ["O", 0.4726, 0.5279, 0.525], ["O", 0.4425, 0.1462, 0.9397], ["O", 0.7189, 0.3767, 0.1122], ["Ca", 0.5618, 0.7795, 0.981], ["O", 0.6637, 0.0056, 0.5799], ["O", 0.9503, 0.7903, 0.2831], ["Ca", 0.6389, 0.2172, 0.8016], ["O", 0.9189, 0.7435, 0.5507], ["O", 0.1643, 0.2027, 0.3257], ["Ca", 0.0621, 0.3392, 0.6647], ["O", 0.152, 0.6747, 0.4474], ["Si", 0.8281, 0.4561, 0.4398], ["O", 0.7464, 0.5459, 0.5025], ["Ca", 0.5706, 0.3726, 0.4571], ["O", 0.0576, 0.8463, 0.0255], ["Ca", 0.5389, 0.8788, 0.5209], ["Ca", 0.0102, 0.8257, 0.6973], ["O", 0.2026, 0.4529, 0.3148]]}, "run_times": ["r²SCAN and HSE06 on the channel's crystal in our DFT code (8 atoms): 8 s on 16 vCPUs (Intel Xeon).", "melt and quench of the insulator on the channel with PET-MAD, 10 runs (285 atoms): 1,334 to 2,200 s each on 16 vCPUs (AMD EPYC).", "r²SCAN relaxation of the stack in our DFT code, 10 runs (381 atoms): 243 to 805 s each on 16 vCPUs (Intel Xeon).", "melt, quench and vibrations of the glass with PET-MAD, on its energy's gradient, 6 runs (111 atoms): 3,617 to 3,742 s each on 4 vCPUs (AMD EPYC).", "r²SCAN relaxation of the glass in our DFT code, 6 runs (111 atoms): 150 to 473 s each on 16 vCPUs (AMD EPYC).", "levels of the glass in our DFT code, once with HSE06 and twice with dielectric-dependent PBE0, 6 runs (111 atoms): 240 to 709 s each on 16 vCPUs (AMD EPYC, Intel Xeon)."]}